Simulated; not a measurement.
{"material": "amorphous Mg₅₀Si₅₀ oxide", "nominal_atomic_percent": {"Mg": 20.0, "O": 60.0, "Si": 20.0}, "how_its_cells_were_made": "The learned potential PET-MAD-S 1.6 cooled 6 melts of about 100 atoms (starting temperature 3400 to 4100 K) at 75 to 89 K/ps, with its pressure corrected to DFT's, to 45% of their starting temperature, and then to 300 K in a few ps. VASP, in r²SCAN+rVV10 without spin, then relaxed each glass's atoms and volume at 0 K. Springs kept the hot anions from pairing. So fast a quench leaves more disorder than a real glass has, and the composition may really crystallise or unmix.", "cell": "Number 5 of 6. One cell's values scatter about the glass's.", "atoms_in_the_cell": {"Mg": 20, "O": 60, "Si": 20}, "structure": {"method": "A learned potential's quench, last relaxed in r²SCAN+rVV10 by our DFT code.", "cubic_cell_side_angstrom": 10.593, "positions_angstrom": {"Mg": [[1.19, 2.38, 9.82], [2.89, 0.11, 0.5], [3.42, 8.64, 6.31], [5.17, 3.98, 3.99], [9.23, 6.92, 2.8], [2.91, 10.14, 3.33], [5.97, 10.45, 9.65], [10.46, 3.88, 5.44], [6.62, 3.23, 6.99], [10.28, 4.7, 8.52], [6.38, 1.5, 2.06], [0.91, 8.21, 4.8], [10.36, 3.3, 2.29], [8.05, 5.22, 0.56], [6.6, 6.77, 3.36], [3.8, 2.08, 8.73], [7.92, 1.54, 5.09], [8.96, 9.01, 7.47], [5.86, 6.58, 7.73], [0.86, 0.43, 6.06]], "O": [[10.43, 7.93, 8.47], [7.61, 3.56, 10.22], [8.2, 2.11, 6.97], [1.56, 0.42, 9.49], [8.74, 1.3, 9.54], [0.5, 1.61, 2.66], [6.89, 5.07, 6.67], [1.16, 2.33, 5.57], [2.4, 8.48, 8.85], [9.74, 8.76, 5.56], [8.28, 2.07, 1.67], [5.95, 2.4, 5.19], [8.4, 5.83, 4.59], [8.47, 8.36, 10.07], [5.28, 8.38, 6.76], [9.12, 4.93, 2.28], [6.14, 9.03, 0.51], [5.01, 6.18, 4.41], [0.77, 4.48, 3.68], [10.22, 3.11, 0.27], [6.06, 1.49, 0.1], [7.08, 9.76, 8.2], [7.94, 7.33, 6.96], [10.47, 2.76, 8.23], [4.97, 3.92, 0.25], [9.62, 5.13, 6.74], [4.8, 2.68, 2.47], [3.17, 8.38, 4.39], [5.07, 7.97, 2.66], [6.43, 6.7, 9.65], [2.04, 9.33, 1.65], [1.04, 10.19, 4.22], [4.0, 10.59, 9.18], [5.6, 2.84, 8.54], [10.11, 9.79, 1.99], [2.02, 4.52, 6.53], [3.18, 3.84, 4.36], [1.46, 5.93, 8.58], [4.27, 10.38, 1.79], [2.44, 10.29, 6.99], [0.42, 7.6, 3.02], [2.83, 6.21, 3.06], [7.99, 8.19, 3.66], [0.24, 7.71, 0.47], [3.7, 2.41, 6.51], [6.73, 4.62, 3.09], [2.63, 4.04, 1.78], [6.58, 10.34, 2.85], [9.1, 0.23, 4.11], [3.11, 2.05, 0.3], [9.41, 5.86, 9.85], [5.32, 0.42, 6.75], [9.95, 0.24, 7.36], [2.54, 3.59, 8.86], [7.35, 9.95, 5.63], [1.69, 7.62, 6.5], [4.06, 5.73, 7.83], [8.84, 3.21, 4.35], [7.54, 6.91, 1.44], [3.85, 0.69, 4.52]], "Si": [[4.7, 1.38, 5.61], [9.77, 7.42, 9.9], [9.35, 1.59, 8.01], [6.05, 2.98, 10.07], [5.54, 9.46, 2.05], [8.24, 5.9, 6.31], [1.38, 7.49, 8.05], [8.52, 9.31, 4.66], [7.07, 7.72, 0.08], [8.77, 2.37, 0.18], [3.88, 3.12, 1.23], [8.23, 4.49, 3.59], [2.49, 3.19, 5.73], [2.71, 4.94, 8.0], [6.24, 9.66, 6.84], [3.98, 7.17, 3.68], [2.28, 4.7, 3.22], [0.64, 8.61, 1.76], [2.54, 10.11, 8.58], [10.5, 0.26, 3.17]]}}, "density": {"method": "The volume that VASP's r²SCAN+rVV10 gave after the learned potential's quench.", "known_error": "It was 4% from the measured density (root mean square) in 45 oxide glasses and dense films.", "g_per_cm3": 2.8}, "thermal_conductivity": {"method": "Calculated by the harmonic theory of Allen and Feldman, in r²SCAN+rVV10 without spin, by our plane-wave PAW DFT code. That relaxed the cell's atoms again at its volume, to 0.003 eV/Å, and found its force constants by perturbation theory, at 500 eV and Γ. They were interpolated to 4×4×4 wavevectors, with the long-ranged forces of the Born charges. A mode's diffusivity sums its couplings to the others by the heat flux, and we gave that sum's delta function a Gaussian's standard deviation of 1.4 meV, which is four spacings of the lower half of the modes. The modes have Bose–Einstein statistics, and the structure is frozen at every temperature. Anharmonicity, the long free paths of sound waves, any electrons' heat and a film's interfaces are left out.", "known_error": "It usually reads low, and it failed its check on films. For about 55 bulk oxide glasses at room temperature, it gave a median 0.8 of the measured value, and 0.65 to 1.1 for eight in ten. About a quarter of those were measured as diffusivities, which we multiplied by our own heat capacities. For 19 oxide and nitride films the median was 0.8 too, but that range was 0.5 to 1.6, and it predicted the changes between one laboratory's films no better than assuming none. In–Zn and In–Ga–Zn oxides read 0.45 to 0.75, and no oxide of Hf or Zr could be checked. Other temperatures are nearly unchecked, and the cold values can be much lower still, as Si₃N₄'s was at 100 K.", "at_300_k_w_per_m_k": 1.14, "along_x_y_and_z_at_300_k_w_per_m_k": [1.15, 1.1, 1.16], "by_temperature_w_per_m_k": {"100 K": 0.544, "150 K": 0.783, "200 K": 0.945, "250 K": 1.06, "300 K": 1.14, "400 K": 1.24, "500 K": 1.3, "600 K": 1.33}}, "dielectric_response": {"method": "Perturbation theory in r²SCAN+rVV10 by our DFT code, on a shifted 2×2×2 mesh, with the ions' part from the harmonic modes at Γ. One soft mode can dominate that part in a cell.", "known_error": "These weren't themselves checked against measurements. In 356 oxide cells both constants were a median 2% above those of a method in VASP, whose static constant erred by about 25% against measured oxides. That one was 1.6 to 1.8 times too high for five of nine films with much La or Zr, and only 0.4 to 0.6 of the four highest measured constants, those of Nb₂O₅, SrTa₂O₆, LaLuO₃ and a bismuth borate.", "electronic_dielectric_constant": 2.56, "static_dielectric_constant": 7.54, "mean_born_charges_e": {"Mg": 2.05, "O": -1.69, "Si": 3.02}}, "run_times": ["r²SCAN+rVV10 relaxation, perturbation theory with a field and Allen–Feldman sums in our DFT code (100 atoms): 354 s on 16 vCPUs (AMD EPYC)."]}